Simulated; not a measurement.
{"material": "Hg₀.₃₁₂₅Zn₀.₆₈₇₅S/Ge on Ge(110)", "family": "junctions between semiconductors of different families", "design": {"substrate": "Ge", "face": "110", "first": "Hg0.3125Zn0.6875S", "second": "Ge"}, "junction": "Hg₀.₃₁₂₅Zn₀.₆₈₇₅S/Ge on Ge(110)", "substrate": "Ge", "face": "110", "method": "VASP. Each layer is strained to the substrate's lattice and relaxed in r²SCAN+rVV10. Its band edges are HSE06's, plus the shift that spin–orbit coupling gives the valence edge in r²SCAN. A superlattice of the two, relaxed in r²SCAN, lines them up. An alloy's conduction edge is the centre of its lowest unfolded valley. Its valence edge comes from the centre of its cell's three top levels, split again by the standard three-band formula, with its parents' calculated splitting under this strain and the cell's own strength of spin–orbit coupling.", "check_against_measurements": {"summary": "Against 14 measured junctions between families, the barrier for holes missed by 0.38 eV on average and by up to 0.75. Ten have germanium or its tin alloy as one side, six of them from one laboratory, and all ten steps came out too large in size. Only two join a III–V to a II–VI, and both came out about 0.2 eV too small. The other two, with silicon and copper chloride, came out 0.6 eV too small, and silicon-rich layers were left out of these rules after that was seen. Ten were measured on (001), where the offset depends on the interface's make-up, and all were calculated on (110). Barriers for electrons missed by 0.34 on average, their changes were no better than predicting none, and the gaps weren't scored.", "properties": {"barrier for holes": {"bar": "missed, with values 0.38 eV off on average against a bar of 0.34, though its error in a change is 0.17 where predicting no change has 0.49", "least_change_taken_as_resolved": "0.65 eV"}}, "failed": {"barrier for electrons": "an error in a change of 0.34 eV, against a bar of 0.17 and 0.33 for predicting no change"}}, "limits": "The atoms are at rest and the interfaces abrupt. Each layer is taken as coherent and uniform, whether or not it could be grown so. This method's gaps are mostly too small, by up to about 0.3 eV in cubic III–V compounds, 0.5 in cubic II–VI ones and 0.9 in ZnO, so it can close a narrow gap that is really open. Real interfaces between families mix and dope each other, which is left out. Against the centre of the top levels in cells of 256 atoms, in r²SCAN without spin–orbit coupling, an alloy's valence edge was mostly within 0.04 eV, but up to 0.12 too low in alloys of very unlike anions, whose highest, partly localised level lay up to 0.18 above it. The small cell also mixes the valleys, so the conduction edge can lie 0.3 eV above the cell's lowest level, and is then uncertain by about 0.1.", "definition": "A barrier is the step in energy that a carrier meets in passing from the first layer into the second, as the mean of the superlattice's two interfaces. For electrons it is the second layer's conduction edge less the first's, and for holes the first layer's valence edge less the second's.", "barriers_eV": {"HSE06": {"electrons": 0.42, "holes": -1.524}, "HSE06 with spin–orbit coupling": {"electrons": 0.42, "holes": -1.616}}, "alignment_as_calculated": "of type II, with electrons in the first layer and holes in the second, whose edges lie 0.30 eV apart (within the method's error of touching), though its smaller barrier is near enough to zero for the method's error to change the type", "first_layer": {"material": "Hg0.3125Zn0.6875S", "cell": "one special quasirandom structure of 32 atoms", "unstrained_a_by_Vegards_law_A": 5.539, "mean_strain_in_plane_percent": 2.0, "strain_along_growth_axis_percent": -1.95, "mean_tensile_stress_in_plane_GPa": 2.5, "mean_bond_lengths_A": {"Hg–S": 2.551, "Zn–S": 2.36}, "band_gap_eV": {"HSE06": 1.916, "HSE06 with spin–orbit coupling": 1.912}, "HSE06_valleys_above_conduction_edge_eV": {"Γ": [0.0], "L": [1.46, 1.36, 1.56, 1.6], "X": [2.17, 2.18, 2.06], "Δ": [2.26, 2.26, 2.18]}, "splitting_of_top_two_valence_bands_from_its_parents_under_this_strain_eV": 0.145, "small_cells_own_highest_level_above_the_valence_edge_eV": 0.032, "structure_before_relaxing": {"cell_A": [[7.99, 0.0, 0.0], [0.0, 11.3, 0.0], [0.0, 0.0, 7.741]], "symbols": ["Hg", "S", "Zn", "S", "Hg", "S", "Hg", "S", "Zn", "S", "Hg", "S", "Zn", "S", "Zn", "S", "Hg", "S", "Zn", "S", "Zn", "S", "Zn", "S", "Zn", "S", "Zn", "S", "Zn", "S", "Zn", "S"], "positions_A": [[0.0, 0.0, 0.968], [0.0, 1.412, 2.903], [1.998, 2.825, 2.903], [1.998, 4.238, 0.968], [0.0, 0.0, 4.838], [0.0, 1.412, 6.773], [1.998, 2.825, 6.773], [1.998, 4.238, 4.838], [0.0, 5.65, 0.968], [0.0, 7.062, 2.903], [1.998, 8.475, 2.903], [1.998, 9.888, 0.968], [0.0, 5.65, 4.838], [0.0, 7.062, 6.773], [1.998, 8.475, 6.773], [1.998, 9.888, 4.838], [3.995, 0.0, 0.968], [3.995, 1.412, 2.903], [5.993, 2.825, 2.903], [5.993, 4.238, 0.968], [3.995, 0.0, 4.838], [3.995, 1.412, 6.773], [5.993, 2.825, 6.773], [5.993, 4.238, 4.838], [3.995, 5.65, 0.968], [3.995, 7.062, 2.903], [5.993, 8.475, 2.903], [5.993, 9.888, 0.968], [3.995, 5.65, 4.838], [3.995, 7.062, 6.773], [5.993, 8.475, 6.773], [5.993, 9.888, 4.838]]}, "structure_after_relaxing": {"cell_A": [[7.99, 0.0, 0.0], [0.0, 11.3, 0.0], [0.0, 0.0, 7.681]], "symbols": ["Hg", "S", "Zn", "S", "Hg", "S", "Hg", "S", "Zn", "S", "Hg", "S", "Zn", "S", "Zn", "S", "Hg", "S", "Zn", "S", "Zn", "S", "Zn", "S", "Zn", "S", "Zn", "S", "Zn", "S", "Zn", "S"], "positions_A": [[-0.059, -0.029, 1.006], [0.006, 1.702, 2.89], [2.018, 2.947, 2.896], [2.005, 4.418, 1.059], [-0.043, -0.083, 4.762], [-0.136, 1.573, 6.713], [2.044, 2.852, 6.714], [2.001, 4.437, 4.701], [-0.036, 5.643, 0.934], [-0.15, 6.948, 2.89], [2.004, 8.285, 2.917], [1.991, 9.774, 0.852], [-0.033, 5.631, 4.82], [0.002, 7.057, 6.697], [2.022, 8.364, 6.688], [2.138, 9.905, 4.903], [4.032, -0.01, 1.016], [3.996, 1.587, 3.002], [5.977, 2.938, 2.896], [5.978, 4.282, 0.939], [4.034, 0.004, 4.783], [4.16, 1.455, 6.61], [5.979, 2.926, 6.704], [5.988, 4.306, 4.818], [4.027, 5.631, 0.936], [4.138, 6.919, 2.881], [5.968, 8.348, 2.903], [5.985, 9.63, 0.966], [4.028, 5.628, 4.819], [3.994, 7.023, 6.712], [5.971, 8.351, 6.688], [5.854, 9.758, 4.777]]}}, "second_layer": {"material": "Ge", "cell": "four atoms", "unstrained_a_by_Vegards_law_A": 5.65, "mean_strain_in_plane_percent": 0.0, "strain_along_growth_axis_percent": -0.0, "mean_tensile_stress_in_plane_GPa": -0.1, "mean_bond_lengths_A": {"Ge–Ge": 2.447}, "band_gap_eV": {"HSE06": 0.812, "HSE06 with spin–orbit coupling": 0.716}, "HSE06_valleys_above_conduction_edge_eV": {"L": [-0.0, -0.0, 0.0, 0.0], "Γ": [0.09], "Δ": [0.24, 0.24, 0.24], "X": [0.44, 0.44, 0.44]}, "r2SCAN_splitting_of_top_two_valence_bands_eV": 0.0, "structure_before_relaxing": {"cell_A": [[3.995, 0.0, 0.0], [0.0, 5.65, 0.0], [0.0, 0.0, 3.995]], "symbols": ["Ge", "Ge", "Ge", "Ge"], "positions_A": [[0.0, 0.0, 0.999], [0.0, 1.412, 2.996], [1.998, 2.825, 2.996], [1.998, 4.238, 0.999]]}, "structure_after_relaxing": {"cell_A": [[3.995, 0.0, 0.0], [0.0, 5.65, 0.0], [0.0, 0.0, 3.995]], "symbols": ["Ge", "Ge", "Ge", "Ge"], "positions_A": [[0.0, 0.0, 0.999], [0.0, 1.412, 2.996], [1.998, 2.825, 2.996], [1.998, 4.238, 0.999]]}}, "superlattice_before_relaxing": {"cell_A": [[7.99, 0.0, 0.0], [0.0, 11.3, 0.0], [0.0, 0.0, 31.342]], "symbols": ["Hg", "S", "Zn", "S", "Hg", "S", "Hg", "S", "Zn", "S", "Hg", "S", "Zn", "S", "Zn", "S", "Hg", "S", "Zn", "S", "Zn", "S", "Zn", "S", "Zn", "S", "Zn", "S", "Zn", "S", "Zn", "S", "Hg", "S", "Zn", "S", "Hg", "S", "Hg", "S", "Zn", "S", "Hg", "S", "Zn", "S", "Zn", "S", "Hg", "S", "Zn", "S", "Zn", "S", "Zn", "S", "Zn", "S", "Zn", "S", "Zn", "S", "Zn", "S", "Ge", "Ge", "Ge", "Ge", "Ge", "Ge", "Ge", "Ge", "Ge", "Ge", "Ge", "Ge", "Ge", "Ge", "Ge", "Ge", "Ge", "Ge", "Ge", "Ge", "Ge", "Ge", "Ge", "Ge", "Ge", "Ge", "Ge", "Ge", "Ge", "Ge", "Ge", "Ge", "Ge", "Ge", "Ge", "Ge", "Ge", "Ge", "Ge", "Ge", "Ge", "Ge", "Ge", "Ge", "Ge", "Ge", "Ge", "Ge", "Ge", "Ge", "Ge", "Ge", "Ge", "Ge", "Ge", "Ge", "Ge", "Ge", "Ge", "Ge", "Ge", "Ge", "Ge", "Ge"], "positions_A": [[7.932, 11.271, 1.006], [0.006, 1.702, 2.89], [2.018, 2.947, 2.896], [2.005, 4.418, 1.059], [7.947, 11.217, 4.762], [7.854, 1.573, 6.713], [2.044, 2.852, 6.714], [2.001, 4.437, 4.701], [7.955, 5.643, 0.934], [7.84, 6.948, 2.89], [2.004, 8.285, 2.917], [1.991, 9.774, 0.852], [7.957, 5.631, 4.82], [0.002, 7.057, 6.697], [2.022, 8.364, 6.688], [2.138, 9.905, 4.903], [4.032, 11.29, 1.016], [3.996, 1.587, 3.002], [5.977, 2.938, 2.896], [5.978, 4.282, 0.939], [4.034, 0.004, 4.783], [4.16, 1.455, 6.61], [5.979, 2.926, 6.704], [5.988, 4.306, 4.818], [4.027, 5.631, 0.936], [4.138, 6.919, 2.881], [5.968, 8.348, 2.903], [5.985, 9.63, 0.966], [4.028, 5.628, 4.819], [3.994, 7.023, 6.712], [5.971, 8.351, 6.688], [5.854, 9.758, 4.777], [7.932, 11.271, 8.687], [0.006, 1.702, 10.571], [2.018, 2.947, 10.577], [2.005, 4.418, 8.74], [7.947, 11.217, 12.443], [7.854, 1.573, 14.393], [2.044, 2.852, 14.394], [2.001, 4.437, 12.381], [7.955, 5.643, 8.614], [7.84, 6.948, 10.571], [2.004, 8.285, 10.597], [1.991, 9.774, 8.533], [7.957, 5.631, 12.501], [0.002, 7.057, 14.378], [2.022, 8.364, 14.369], [2.138, 9.905, 12.584], [4.032, 11.29, 8.697], [3.996, 1.587, 10.683], [5.977, 2.938, 10.576], [5.978, 4.282, 8.62], [4.034, 0.004, 12.464], [4.16, 1.455, 14.291], [5.979, 2.926, 14.384], [5.988, 4.306, 12.499], [4.027, 5.631, 8.617], [4.138, 6.919, 10.562], [5.968, 8.348, 10.583], [5.985, 9.63, 8.647], [4.028, 5.628, 12.5], [3.994, 7.023, 14.392], [5.971, 8.351, 14.368], [5.854, 9.758, 12.458], [7.99, 0.0, 16.36], [7.99, 1.412, 18.358], [1.998, 2.825, 18.358], [1.998, 4.238, 16.36], [7.99, 0.0, 20.355], [7.99, 1.412, 22.353], [1.998, 2.825, 22.353], [1.998, 4.238, 20.355], [7.99, 0.0, 24.351], [7.99, 1.412, 26.348], [1.998, 2.825, 26.348], [1.998, 4.238, 24.351], [7.99, 0.0, 28.346], [7.99, 1.412, 30.343], [1.998, 2.825, 30.343], [1.998, 4.238, 28.346], [7.99, 5.65, 16.36], [7.99, 7.062, 18.358], [1.998, 8.475, 18.358], [1.998, 9.888, 16.36], [7.99, 5.65, 20.355], [7.99, 7.062, 22.353], [1.998, 8.475, 22.353], [1.998, 9.888, 20.355], [7.99, 5.65, 24.351], [7.99, 7.062, 26.348], [1.998, 8.475, 26.348], [1.998, 9.888, 24.351], [7.99, 5.65, 28.346], [7.99, 7.062, 30.343], [1.998, 8.475, 30.343], [1.998, 9.888, 28.346], [3.995, 0.0, 16.36], [3.995, 1.412, 18.358], [5.993, 2.825, 18.358], [5.993, 4.238, 16.36], [3.995, 0.0, 20.355], [3.995, 1.412, 22.353], [5.993, 2.825, 22.353], [5.993, 4.238, 20.355], [3.995, 0.0, 24.351], [3.995, 1.412, 26.348], [5.993, 2.825, 26.348], [5.993, 4.238, 24.351], [3.995, 0.0, 28.346], [3.995, 1.412, 30.343], [5.993, 2.825, 30.343], [5.993, 4.238, 28.346], [3.995, 5.65, 16.36], [3.995, 7.062, 18.358], [5.993, 8.475, 18.358], [5.993, 9.888, 16.36], [3.995, 5.65, 20.355], [3.995, 7.062, 22.353], [5.993, 8.475, 22.353], [5.993, 9.888, 20.355], [3.995, 5.65, 24.351], [3.995, 7.062, 26.348], [5.993, 8.475, 26.348], [5.993, 9.888, 24.351], [3.995, 5.65, 28.346], [3.995, 7.062, 30.343], [5.993, 8.475, 30.343], [5.993, 9.888, 28.346]]}, "superlattice_after_relaxing": {"cell_A": [[7.99, 0.0, 0.0], [0.0, 11.3, 0.0], [0.0, 0.0, 31.342]], "symbols": ["Hg", "S", "Zn", "S", "Hg", "S", "Hg", "S", "Zn", "S", "Hg", "S", "Zn", "S", "Zn", "S", "Hg", "S", "Zn", "S", "Zn", "S", "Zn", "S", "Zn", "S", "Zn", "S", "Zn", "S", "Zn", "S", "Hg", "S", "Zn", "S", "Hg", "S", "Hg", "S", "Zn", "S", "Hg", "S", "Zn", "S", "Zn", "S", "Hg", "S", "Zn", "S", "Zn", "S", "Zn", "S", "Zn", "S", "Zn", "S", "Zn", "S", "Zn", "S", "Ge", "Ge", "Ge", "Ge", "Ge", "Ge", "Ge", "Ge", "Ge", "Ge", "Ge", "Ge", "Ge", "Ge", "Ge", "Ge", "Ge", "Ge", "Ge", "Ge", "Ge", "Ge", "Ge", "Ge", "Ge", "Ge", "Ge", "Ge", "Ge", "Ge", "Ge", "Ge", "Ge", "Ge", "Ge", "Ge", "Ge", "Ge", "Ge", "Ge", "Ge", "Ge", "Ge", "Ge", "Ge", "Ge", "Ge", "Ge", "Ge", "Ge", "Ge", "Ge", "Ge", "Ge", "Ge", "Ge", "Ge", "Ge", "Ge", "Ge", "Ge", "Ge", "Ge", "Ge"], "positions_A": [[7.924, 11.33, 0.748], [0.003, 1.479, 2.95], [2.02, 2.673, 2.92], [2.006, 4.135, 0.987], [7.947, 10.983, 4.77], [7.85, 1.351, 6.73], [2.037, 2.633, 6.676], [2.0, 4.233, 4.668], [7.967, 5.519, 0.944], [7.844, 6.731, 2.949], [2.01, 8.067, 2.902], [1.997, 9.687, 0.93], [7.954, 5.414, 4.865], [0.001, 6.841, 6.732], [2.02, 8.152, 6.703], [2.137, 9.67, 4.909], [4.047, 11.364, 0.805], [3.995, 1.364, 3.087], [5.972, 2.663, 2.969], [5.986, 4.096, 0.987], [4.033, -0.225, 4.82], [4.154, 1.232, 6.653], [5.974, 2.7, 6.716], [5.986, 4.097, 4.844], [4.019, 5.508, 0.908], [4.135, 6.686, 2.922], [5.963, 8.123, 2.908], [5.986, 9.568, 1.068], [4.026, 5.413, 4.862], [3.989, 6.808, 6.747], [5.969, 8.131, 6.691], [5.851, 9.529, 4.786], [7.925, 11.081, 8.722], [0.001, 1.501, 10.618], [2.012, 2.753, 10.579], [2.001, 4.19, 8.724], [7.955, 11.01, 12.471], [7.888, 1.325, 14.487], [2.068, 2.864, 14.629], [1.996, 4.22, 12.38], [7.954, 5.417, 8.633], [7.83, 6.727, 10.588], [2.001, 8.045, 10.564], [1.981, 9.572, 8.539], [7.96, 5.401, 12.508], [-0.002, 6.975, 14.339], [2.02, 8.372, 14.447], [2.139, 9.706, 12.516], [4.021, 11.085, 8.749], [3.993, 1.396, 10.729], [5.974, 2.736, 10.575], [5.974, 4.065, 8.625], [4.028, -0.211, 12.471], [4.118, 1.205, 14.358], [5.969, 2.718, 14.437], [5.989, 4.072, 12.509], [4.021, 5.407, 8.64], [4.14, 6.693, 10.59], [5.964, 8.131, 10.544], [5.981, 9.428, 8.635], [4.021, 5.393, 12.523], [3.994, 6.942, 14.373], [5.97, 8.375, 14.4], [5.85, 9.581, 12.373], [7.964, 0.059, 16.418], [7.979, 1.617, 18.322], [1.996, 3.023, 18.413], [1.998, 4.497, 16.486], [7.996, 0.218, 20.333], [7.994, 1.634, 22.321], [2.003, 3.038, 22.391], [2.0, 4.432, 20.398], [7.991, 0.205, 24.294], [7.993, 1.603, 26.285], [2.002, 3.013, 26.365], [2.003, 4.452, 24.381], [7.995, 0.198, 28.272], [7.988, 1.643, 30.215], [2.002, 3.019, 30.272], [2.001, 4.497, 28.319], [7.928, 5.796, 16.389], [7.982, 7.302, 18.337], [1.994, 8.714, 18.354], [1.987, 9.961, 16.261], [7.995, 5.846, 20.317], [7.993, 7.265, 22.318], [2.001, 8.679, 22.354], [1.998, 10.097, 20.363], [7.992, 5.863, 24.328], [7.995, 7.295, 26.311], [2.001, 8.704, 26.353], [2.001, 10.101, 24.344], [7.995, 5.901, 28.305], [7.998, 7.08, 30.431], [1.998, 8.502, 30.304], [1.999, 10.076, 28.392], [4.017, 0.038, 16.383], [4.007, 1.62, 18.285], [5.996, 3.054, 18.351], [5.979, 4.307, 16.257], [3.994, 0.216, 20.307], [3.998, 1.628, 22.309], [5.994, 3.041, 22.357], [5.993, 4.442, 20.357], [4.001, 0.204, 24.293], [4.0, 1.6, 26.291], [5.996, 3.017, 26.354], [5.995, 4.447, 24.36], [3.997, 0.193, 28.284], [4.002, 1.636, 30.233], [5.994, 3.021, 30.249], [5.994, 4.509, 28.307], [4.048, 5.799, 16.429], [4.005, 7.318, 18.353], [5.998, 8.717, 18.39], [5.999, 9.91, 16.274], [3.993, 5.85, 20.322], [3.998, 7.265, 22.322], [5.995, 8.679, 22.365], [5.996, 10.114, 20.382], [4.001, 5.865, 24.33], [3.999, 7.297, 26.309], [5.997, 8.703, 26.384], [5.997, 10.094, 24.364], [3.995, 5.903, 28.299], [3.991, 7.086, 30.42], [5.996, 8.487, 30.347], [5.998, 10.079, 28.432]]}, "run_times": ["r²SCAN+rVV10 relaxation of a strained layer in VASP, 2 runs (4 to 32 atoms): 65 to 2,839 s each on 16 vCPUs (Intel Xeon).", "r²SCAN and HSE06 levels of a strained layer in VASP, 2 runs (4 to 32 atoms): 246 to 1,856 s each on 16 vCPUs (Intel Xeon).", "r²SCAN levels of a strained layer, without and with spin–orbit coupling, in VASP, 2 runs (4 to 32 atoms): 62 to 1,035 s each on 16 vCPUs (AMD EPYC, Intel Xeon).", "r²SCAN relaxation of the superlattice in VASP, 2 runs (128 atoms): 4,742 to 8,009 s each on 60 vCPUs (AMD EPYC)."]}